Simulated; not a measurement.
{"formula": "RhIrP", "space_group": "F-43m", "property": "orbital make-up of the electronic states", "method": {"name": "r²SCAN, with Löwdin's projections of the states", "program": "our DFT code", "known_error": "In our tests on 61 crystals, our DFT code and VASP agreed within 0.05 eV on a centre and 1 point on a share nine times in ten, but another choice of orbitals often changes a share by 10 to 60% of itself, and typically moves a centre by 0.1 eV, or by 0.3 for an early metal's d and 0.7 for a metal's p."}, "notes": ["Our DFT code projects the states on free atoms' orbitals, made orthogonal by Löwdin's method, and our own script averages over energy, so counts and shares are approximate.", "A shell's centre is the mean energy of the middle 80% of its filled states, over all its element's atoms, and its marks are the means around their 10% and 90% points. Its count includes its share of the bonds, so a formally empty shell has one too.", "Energies are from the Fermi level, and states are counted down to −12 eV, or −17 for P 3p. A shell may have gaps between its marks, so its centre is a mean and needn't be a level. Weight in a distant band can pull a mark far out, and the centre too.", "Densities of states are of both spins, and are converged to about 5%, except beside narrow peaks and in dips. Those at the Fermi level are averaged over about 0.1 eV, so beside a steep edge they take in its tail.", "The rest of the states lies in shells that aren't named, such as most elements' outer s, or in no orbital, as between the atoms. Most metals' empty p shells aren't projected on, so their neighbours' counts and shares take in part of that weight.", "These states are calculated without spin–orbit coupling, which would split Ir 5d."], "values": {"filled_shells": {"Rh 4d": {"electrons_per_atom": 8.2, "centre_eV": -3.1, "lower_mark_eV": -6.2, "upper_mark_eV": -1.0}, "Ir 5d": {"electrons_per_atom": 7.9, "centre_eV": -3.35, "lower_mark_eV": -6.5, "upper_mark_eV": -1.0}, "P 3p": {"electrons_per_atom": 3.3, "centre_eV": -6.29, "lower_mark_eV": -7.8, "upper_mark_eV": -2.8}}, "states_at_the_fermi_level_per_eV_per_atom": 0.27, "mean_states_per_eV_per_atom_in_ranges_from_the_fermi_level": {"−1.5 to 0 eV": 0.82, "−0.3 to 0 eV": 0.31, "0 to 0.3 eV": 0.25, "0 to 1.5 eV": 0.23}, "shares_at_the_fermi_level_percent": {"Ir 5d": 37, "Rh 4d": 34, "P 3p": 14, "the rest": 15}, "states_at_the_fermi_level_per_eV_per_atom_of_its_element": {"Rh 4d": 0.28, "Ir 5d": 0.31, "P 3p": 0.11}}, "structure": {"cell": {"a": 5.526}, "sites": [["Rh", "4a", 0, 0, 0], ["Ir", "4b", 0.5, 0.5, 0.5], ["P", "4c", 0.25, 0.25, 0.25]], "relaxed_in": "r²SCAN", "starting_structure": "a calculated one from the Alexandria database"}, "ground_state": {"method": "r²SCAN", "program": "our DFT code", "energy_above_hull_meV_per_atom": 0, "magnetic_order": "none"}, "notes_on_the_results": {"notes": ["Within 1.5 eV of the Fermi level the density of states, per eV and atom and averaged over about 0.1 eV, is highest (1.32) at −1.05 eV. Within 1.5 eV of the Fermi level it is lowest (0.16) at +1.00 eV."]}, "run_times": {"this_property": ["Our DFT code, r²SCAN single point with density of states (3 atoms, 11×11×11 k-mesh, 21×21×21 k-mesh for the density of states): 11 s on 4 vCPUs (AMD EPYC)."]}}